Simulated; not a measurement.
{"formula": "EuFeO3", "space_group": "Pnma", "property": "electronic permittivity and Born charges", "method": {"name": "HSE06 perturbation theory, with the ions held, on the structure from r²SCAN+U (U = 2.5 eV on Fe), in its magnetic order and averaged over that order's domains", "program": "dft", "known_error": "In our tests of HSE06 on 15 magnetic insulators, beside four in which it gave no value or didn't finish, the electronic permittivity was typically 6% from the measured one, and no crystal's mean error was much over 10%, except in two compounds of Eu, whose values were 20 and 51% too high."}, "notes": ["The indices and the reflectance, at normal incidence, hold well below the gap and above the vibrations, and the polarisability is by Clausius and Mossotti's relation. A single permittivity is a mean over directions, and the single index and the reflectance follow from the mean electronic permittivity. The principal indices are listed lowest first, and the birefringence is their spread.", "Tensors have x along a and y in the plane of a and b, and a Born tensor is that of the atom at its site's listed position, with a row for each direction of the field. An element's sites are numbered in the structure's order.", "The structure's stability wasn't tested in HSE06.", "The remaining notes are on the crystal's structure and ground state.", "r²SCAN puts Eu's filled 4f levels too high, which narrows the gap of a compound of divalent Eu or closes it, and its volume can be 5% too small. It also binds trivalent Eu too weakly, by about 0.6 eV for each Eu atom beyond its usual error, in our test against measurement.", "Beside the open 4f shell of trivalent Ce, Eu or Yb, the gap in r²SCAN+U usually opens at the 4f levels, and was 4 to 8 times too narrow in our tests on five oxides.", "r²SCAN+U can choose the wrong magnetic order, or give one to a crystal that really has none."], "caution": "Some of these results are doubtful; see the notes after them.", "values": {"electronic_permittivity": 5.29, "refractive_index": 2.3, "principal_refractive_indices": [2.289, 2.302, 2.306], "birefringence": 0.017, "reflectance_below_the_gap": 0.155, "electronic_polarisability_Å3_per_formula_unit": 8.16, "electronic_permittivity_tensor": [[5.3, 0, 0], [0, 5.24, 0], [0, 0, 5.32]], "born_charges_e": [{"site": "Eu", "mean": 4.03, "tensor": [[4.0, 0, 0.29], [0, 3.97, 0], [0.41, 0, 4.12]]}, {"site": "Fe", "mean": 4.04, "tensor": [[4.07, -0.14, 0.04], [-0.07, 3.99, -0.07], [0.11, 0.09, 4.06]]}, {"site": "O1", "mean": -2.7, "tensor": [[-2.21, 0, -0.26], [0, -3.3, 0], [-0.27, 0, -2.58]]}, {"site": "O2", "mean": -2.69, "tensor": [[-2.93, 0.15, 0.48], [0.22, -2.33, 0.03], [0.45, 0.02, -2.8]]}]}, "structure": {"cell": {"a": 5.565, "b": 7.716, "c": 5.412}, "sites": [["Eu", "4c", 0.0502, 0.25, 0.493], ["Fe", "4a", 0, 0, 0], ["O", "4c", 0.472, 0.25, 0.5895], ["O", "8d", 0.1944, 0.5448, 0.6938]], "relaxed_in": "r²SCAN+U (U = 2.5 eV on Fe)", "starting_structure": "a measured one from the Crystallography Open Database"}, "ground_state": {"method": "r²SCAN+U", "program": "dft", "energy_above_hull_meV_per_atom": 0, "magnetic_order": "ferrimagnetic"}, "notes_on_the_results": {"notes": ["Where the gap without exact exchange is narrow or closed, as it is here, HSE06's electronic permittivity can be far off.", "The remaining notes are on the crystal's structure and ground state.", "Its Eu has a moment of about 6 μB, which marks it as trivalent, or nearly so. The real trivalent ion has no moment in its ground state, since its orbital moment, which is left out here, cancels its spin. r²SCAN+U also puts its one empty majority-spin 4f level at or just above the Fermi level, which closes any real gap or makes it far too narrow."]}, "run_times": {"this_property": ["HSE06 single point (20 atoms, 36 k-points, spin-polarised): 14 min on 16 vCPUs (Intel Xeon).", "HSE06 DFPT permittivity and Born charges with their ground state (20 atoms, 36 k-points, further k-points of its own for the field's response, spin-polarised): 8.4 min on 32 vCPUs (AMD EPYC).", "Together these used 8.1 vCPU-hours."]}}